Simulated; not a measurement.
{"material": "amorphous Al₆₀Mg₃₃Si₇ oxide", "nominal_atomic_percent": {"Al": 25.32, "Mg": 13.92, "O": 57.81, "Si": 2.95}, "how_its_cells_were_made": "The learned potential PET-MAD-S 1.6 cooled 6 melts of about 101 atoms (starting temperature 3000 to 3600 K) at 65 to 79 K/ps, with its pressure corrected to DFT's, to 45% of their starting temperature, and then to 300 K in a few ps. VASP, in r²SCAN+rVV10 without spin, then relaxed each glass's atoms and volume at 0 K. Springs kept the hot anions from pairing. So fast a quench leaves more disorder than a real glass has, and the composition may really crystallise or unmix.", "cell": "Number 5 of 6. One cell's values scatter about the glass's.", "atoms_in_the_cell": {"Al": 26, "Mg": 14, "O": 59, "Si": 3}, "structure": {"method": "A learned potential's quench, last relaxed in r²SCAN+rVV10 by our DFT code.", "cubic_cell_side_angstrom": 10.378, "positions_angstrom": {"Al": [[4.52, 6.84, 7.42], [3.13, 1.68, 8.68], [7.4, 7.36, 6.49], [0.29, 5.5, 5.41], [4.78, 9.95, 10.11], [5.28, 6.72, 4.38], [5.49, 0.59, 7.14], [2.34, 5.1, 7.49], [6.83, 1.85, 4.9], [1.78, 8.03, 7.14], [10.31, 8.16, 4.35], [3.29, 2.69, 5.65], [1.12, 1.73, 1.54], [1.3, 4.61, 0.35], [4.81, 4.31, 8.97], [4.03, 9.11, 5.47], [1.01, 7.48, 1.62], [4.9, 3.8, 3.82], [9.6, 8.85, 7.43], [5.91, 6.91, 0.26], [9.71, 3.87, 2.56], [8.86, 5.54, 7.62], [7.37, 9.3, 4.62], [1.51, 9.87, 9.83], [8.55, 1.15, 7.46], [7.72, 3.5, 9.33]], "Mg": [[8.78, 6.17, 0.35], [6.27, 4.03, 6.41], [3.14, 7.11, 10.21], [7.88, 5.28, 4.56], [8.17, 8.6, 1.71], [3.92, 2.4, 1.19], [1.33, 0.41, 6.59], [0.49, 2.99, 7.92], [9.65, 2.93, 5.32], [9.39, 0.39, 3.17], [4.41, 8.74, 2.36], [7.2, 8.82, 8.71], [9.01, 0.82, 10.22], [2.67, 5.78, 3.13]], "O": [[10.1, 2.15, 2.54], [5.25, 0.62, 1.08], [6.07, 7.52, 7.73], [6.96, 1.46, 6.79], [9.75, 7.59, 1.17], [9.98, 1.48, 6.5], [2.59, 1.1, 2.35], [5.21, 3.86, 2.08], [2.06, 6.01, 1.15], [4.72, 8.3, 0.42], [8.76, 10.08, 8.53], [7.32, 7.92, 0.04], [0.79, 10.0, 3.66], [5.53, 9.96, 5.67], [9.43, 6.64, 4.98], [9.97, 4.48, 6.75], [5.11, 2.71, 5.23], [5.76, 10.18, 8.7], [8.05, 9.03, 6.34], [5.84, 5.1, 4.52], [2.33, 1.3, 5.0], [2.13, 3.52, 6.69], [8.58, 4.99, 9.22], [6.77, 7.55, 4.77], [0.08, 4.31, 4.11], [0.45, 0.53, 0.45], [3.97, 2.92, 9.62], [7.99, 0.61, 4.48], [4.34, 6.9, 2.94], [10.08, 4.68, 1.07], [7.21, 3.12, 0.56], [2.99, 7.18, 8.24], [3.21, 0.2, 9.73], [0.81, 8.93, 8.44], [2.81, 9.39, 6.64], [8.86, 8.83, 3.55], [1.2, 7.24, 3.39], [0.38, 8.75, 6.04], [7.77, 3.32, 5.21], [7.98, 4.24, 2.8], [6.19, 1.76, 3.17], [1.46, 1.35, 8.4], [3.43, 9.53, 3.85], [4.76, 5.83, 9.88], [6.88, 5.74, 1.17], [7.47, 5.59, 6.54], [8.86, 2.28, 8.84], [6.29, 9.41, 2.89], [8.89, 7.29, 7.85], [3.21, 4.04, 4.13], [1.45, 4.7, 8.98], [1.56, 6.3, 6.38], [1.97, 3.12, 0.97], [7.97, 0.31, 1.47], [4.26, 7.34, 5.7], [4.02, 1.58, 7.18], [1.98, 8.57, 0.62], [4.2, 5.05, 7.41], [6.31, 3.72, 8.35]], "Si": [[2.26, 0.29, 3.72], [6.48, 0.53, 2.18], [6.79, 4.19, 1.68]]}}, "density": {"method": "The volume that VASP's r²SCAN+rVV10 gave after the learned potential's quench.", "known_error": "It was 4% from the measured density (root mean square) in 45 oxide glasses and dense films.", "g_per_cm3": 3.07}, "thermal_conductivity": {"method": "Calculated by the harmonic theory of Allen and Feldman, in r²SCAN+rVV10 without spin, by our plane-wave PAW DFT code. That relaxed the cell's atoms again at its volume, to 0.003 eV/Å, and found its force constants by perturbation theory, at 500 eV and Γ. They were interpolated to 4×4×4 wavevectors, with the long-ranged forces of the Born charges. A mode's diffusivity sums its couplings to the others by the heat flux, and we gave that sum's delta function a Gaussian's standard deviation of 1.4 meV, which is four spacings of the lower half of the modes. The modes have Bose–Einstein statistics, and the structure is frozen at every temperature. Anharmonicity, the long free paths of sound waves, any electrons' heat and a film's interfaces are left out.", "known_error": "It usually reads low, and it failed its check on films. For about 55 bulk oxide glasses at room temperature, it gave a median 0.8 of the measured value, and 0.65 to 1.1 for eight in ten. About a quarter of those were measured as diffusivities, which we multiplied by our own heat capacities. For 19 oxide and nitride films the median was 0.8 too, but that range was 0.5 to 1.6, and it predicted the changes between one laboratory's films no better than assuming none. In–Zn and In–Ga–Zn oxides read 0.45 to 0.75, and no oxide of Hf or Zr could be checked. Other temperatures are nearly unchecked, and the cold values can be much lower still, as Si₃N₄'s was at 100 K.", "at_300_k_w_per_m_k": 1.44, "along_x_y_and_z_at_300_k_w_per_m_k": [1.4, 1.47, 1.46], "by_temperature_w_per_m_k": {"100 K": 0.589, "150 K": 0.916, "200 K": 1.15, "250 K": 1.32, "300 K": 1.44, "400 K": 1.6, "500 K": 1.69, "600 K": 1.74}}, "dielectric_response": {"method": "Perturbation theory in r²SCAN+rVV10 by our DFT code, on a shifted 2×2×2 mesh, with the ions' part from the harmonic modes at Γ. One soft mode can dominate that part in a cell.", "known_error": "These weren't themselves checked against measurements. In 356 oxide cells both constants were a median 2% above those of a method in VASP, whose static constant erred by about 25% against measured oxides. That one was 1.6 to 1.8 times too high for five of nine films with much La or Zr, and only 0.4 to 0.6 of the four highest measured constants, those of Nb₂O₅, SrTa₂O₆, LaLuO₃ and a bismuth borate.", "electronic_dielectric_constant": 2.79, "static_dielectric_constant": 8.73, "mean_born_charges_e": {"Al": 2.67, "Mg": 2.05, "O": -1.82, "Si": 3.12}}, "run_times": ["r²SCAN+rVV10 relaxation, perturbation theory with a field and Allen–Feldman sums in our DFT code (102 atoms): 421 s on 16 vCPUs (AMD EPYC)."]}